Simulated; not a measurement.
{"formula": "C16H10HgN4O2", "space_group": "P-1", "property": "band gap", "method": {"name": "HSE06, without phonons or spin–orbit coupling, but for the values that name the coupling", "program": "dft", "known_error": ""}, "notes": ["The change that spin–orbit coupling makes to the gap is from HSE06 made self-consistent with it.", "Coordinates of k are in the reciprocal axes of the conventional cell."], "values": {"band_gap_eV": 2.68, "gap_type": "direct", "valence_top_at": "zone-boundary point k = (0.5, −0.5, 0.5)", "conduction_bottom_at": "zone-boundary point k = (0.5, −0.5, 0.5)", "least_direct_gap_eV": 2.68, "band_gap_with_spin_orbit_eV": 2.67, "least_direct_gap_with_spin_orbit_eV": 2.67}, "structure": {"cell": {"a": 4.552, "b": 7.268, "c": 10.753, "alpha": 107.92, "beta": 95.6, "gamma": 96.86}, "sites": [["Hg", "1a", 0, 0, 0], ["C", "2i", 0.0093, 0.2171, 0.7973], ["C", "2i", 0.0183, 0.6206, 0.3691], ["C", "2i", 0.0884, 0.236, 0.6772], ["C", "2i", 0.1774, 0.6608, 0.1333], ["C", "2i", 0.1963, 0.4981, 0.2987], ["C", "2i", 0.2763, 0.5191, 0.1805], ["C", "2i", 0.3187, 0.97, 0.7801], ["C", "2i", 0.3756, 0.993, 0.6541], ["O", "2i", 0.4365, 0.8569, 0.8291], ["N", "2i", 0.1212, 0.0792, 0.8428], ["N", "2i", 0.2662, 0.1168, 0.6056], ["H", "2i", 0.0475, 0.3895, 0.5388], ["H", "2i", 0.2387, 0.6775, 0.0417], ["H", "2i", 0.2792, 0.386, 0.3331], ["H", "2i", 0.421, 0.424, 0.1277], ["H", "2i", 0.481, 0.1, 0.4026]], "relaxed_in": "r²SCAN+rVV10", "starting_structure": "a measured one from the Crystallography Open Database"}, "ground_state": {"method": "r²SCAN+rVV10", "program": "dft", "energy_above_hull_meV_per_atom": 249, "band_gap_eV": 2.02, "band_gap_with_spin_orbit_eV": 2.01, "magnetic_order": "none"}, "notes_on_the_results": {"notes": ["The valence bands are as high at the zone-boundary point k = (0.5, −0.5, 0), to within 0.01 eV."]}, "run_times": {"this_property": ["HSE06 single point with band energies, 2 runs (33 atoms): 11 s (12 k-points, bands at 1 k-point) and 28 s (30 k-points, bands at 4 k-points) on 16 vCPUs.", "HSE06+SOC single point with band energies (33 atoms, 12 k-points, bands at 1 k-point): 68 s on 16 vCPUs (AMD EPYC).", "Together these used 29 vCPU-minutes."]}}